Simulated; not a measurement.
{"formula": "NpV2PoO8", "space_group": "Imm2", "property": "relaxed structure and formation energy", "method": {"name": "r²SCAN", "program": "dft", "known_error": "On compounds of Pa to Cm in our tests, with or without rVV10, it missed over 50 measured formation enthalpies by 0.07 to 0.08 eV per atom and 147 volumes by 2.2% on average."}, "notes": ["One compound that might be among its lowest competing phases, V₂Po₄O₉ (structure by analogy, space group Pnma, with 120 atoms in its primitive cell), went uncalculated, so the energy above the hull may be too low.", "DFT took every step of the relaxation. No distortion of lower symmetry was looked for, except any that an order of spins or orbitals brings, so the crystal may be unstable against one.", "The values with spin–orbit coupling rest on a further run, with no atom moved and the spins started along c. All the others leave it out. With Pa to Cm we haven't tested the coupling's effect on the formation energy against measurement, and it can differ much between functionals and between programs.", "The hull is built from a list of measured and predicted phases of these elements, in the same method. Most of those were relaxed by a learned potential and then loosely by DFT, which in a few left the potential's cell as it was.", "In our tests the cohesive energies of 22 transition metals missed by 0.4 eV per atom on average, and a compound carries its elements' errors in proportion.", "In our tests the cohesive energies of Th to Cm missed by up to 1 eV per atom.", "Without spin–orbit coupling, which lowers free atoms of Tl, Pb, Bi and Po, the cohesive energy is too high.", "The density takes Po's mass number as 209.", "A label such as V1 counts that element's sites, in the structure's order.", "Nearly all the compounds of Po from which the hull is built are copies of like elements' compounds, so a missing competing phase is likelier than usual.", "A partly filled 5f shell has several states in r²SCAN, and a calculation can end in one that is up to 0.1 eV per atom above the lowest, with another gap and another ranking of the magnetic orders. An order of the 5f electrons can distort a crystal far more here than it really does: in our tests it strained a cubic one by 3.5%.", "The moments on neptunium are the spins alone, without the orbital moment, which opposes the spin and is usually as large or larger. The real moments on neptunium, and their order, may be quite different, or they may vanish.", "r²SCAN can choose the wrong magnetic order, or give one to a crystal that really has none."], "caution": "Some of these results are doubtful; see the notes after them.", "values": {"formation_energy_eV_per_atom": -2.452, "energy_above_hull_meV_per_atom": 74, "cohesive_energy_eV_per_atom": 5.67, "band_gap_eV": 0.09, "gap_is_direct": false, "least_direct_gap_eV": 0.12, "density_g_per_cm3": 6.64, "volume_Å3_per_atom": 14.08, "magnetic_order": "ferromagnetic", "kind_of_order_is_decided_in_this_method": false, "net_moment_μB_per_formula_unit": 5.0, "formation_energy_with_spin_orbit_eV_per_atom": -2.397, "band_gap_with_spin_orbit_eV": 0.0, "dimensions_of_bonding": 3, "is_polar": true, "nearest_neighbours_Å": {"V–O": 1.71, "Po–O": 2.14, "Np–O": 2.28}, "neighbours": {"Np": "8 O at 2.28 to 2.51 Å", "V1": "4 O (2 at 1.71 and 2 at 1.77 Å) [VO₄ tetrahedron, angles 97 to 115°]", "V2": "4 O (2 at 1.71 and 2 at 1.87 Å) [VO₄, with angles of 84, 108 and 116°]", "Po": "8 O (6 at 2.14 to 2.41 and 2 at 2.74 Å)", "O1 and O3": "1 V at 1.71 to 1.77 Å, 1 Po at 2.29 to 2.41 Å and 1 Np at 2.48 to 2.51 Å", "O2": "1 V at 1.71 Å, 1 Np at 2.28 Å and 1 Po at 2.74 Å", "O4": "1 V at 1.87 Å, 1 Po at 2.14 Å and 1 Np at 2.38 Å"}, "shortest_distances_of_other_pairs_Å": {"V–Po": 3.12, "Np–V": 3.24, "Np–Po": 3.88, "V–V": 3.93}, "lowest_mixture_of_other_formulas": [{"formula": "VPoO4", "space_group": "P2_1/c", "share_of_atoms": 0.455, "formation_energy_eV_per_atom": -1.886, "structure_is_by_analogy": true}, {"formula": "V6O13", "space_group": "C2/m", "share_of_atoms": 0.288, "formation_energy_eV_per_atom": -2.591, "structure_is_from": "the Materials Project"}, {"formula": "NpO2", "space_group": "Fm-3m", "share_of_atoms": 0.25, "formation_energy_eV_per_atom": -3.689, "structure_is_from": "the Materials Project"}, {"formula": "Po", "space_group": "P3_221", "share_of_atoms": 0.008, "formation_energy_eV_per_atom": -0.033, "lies_below_the_elements_reference": true, "structure_is_by_analogy": true}], "energy_above_that_mixture_meV_per_atom": 74}, "structure": {"cell": {"a": 7.199, "b": 7.225, "c": 6.499}, "sites": [["Np", "2a", 0, 0, 0], ["V", "2a", 0, 0, 0.4987], ["V", "2b", 0, 0.5, 0.7368], ["Po", "2b", 0, 0.5, 0.2176], ["O", "4c", 0.1843, 0, 0.6783], ["O", "4c", 0.3084, 0, 0.0817], ["O", "4d", 0, 0.1817, 0.3294], ["O", "4d", 0, 0.3265, 0.9505]], "relaxed_in": "r²SCAN", "before_relaxation": {"source": "a calculated one, made by putting other elements into a structure from the Materials Project or the Crystallography Open Database, with its cell estimated from like compounds, by learned potentials and a fit to DFT's volumes", "space_group": "I-4m2", "cell": {"a": 7.169, "c": 6.538}, "sites": [["Np", "2a", 0, 0, 0], ["V", "2b", 0, 0, 0.5], ["V", "2c", 0, 0.5, 0.25], ["Po", "2d", 0, 0.5, 0.75], ["O", "8i", 0.1719, 0, 0.319], ["O", "8i", 0.3104, 0, 0.9079]]}}, "notes_on_the_results": {"notes": ["The crystal's relaxation began in space group I-4m2 with 12 atoms in the primitive cell, and didn't keep that symmetry.", "Through its 8 O, Np shares edges with 2 V and 4 Po, and corners with 4 V. Through its 4 O, V1 shares edges with 2 Np, and corners with 4 Po. Through its 4 O, V2 shares edges with 2 Po, and corners with 4 Np. Through its 8 O, Po shares edges with 4 Np and 2 V, and corners with 4 V.", "The formation energy is relative to α-Np, bcc V, simple cubic Po and O₂ molecules.", "No other structure of this formula was found to lie lower.", "Polonium and neptunium have no stable isotopes, so this crystal is radioactive.", "The magnetic order is undecided, since the lowest states are too close to rank with confidence.", "The starting structure's symmetry leaves electrons in a partly filled degenerate level, so strains that split it were tried too, and led to this state.", "The band gap is indirect, from Γ to the zone-boundary point k = (0.5, 0.5, 0.5). Both edges of the gap belong to the majority spin. The least direct gap within one spin lies at Γ. r²SCAN puts the filled 5f levels of neptunium too high and the empty ones too low, so the real gap may be much wider than r²SCAN's, as it was by 1.5 to 2 eV in our tests of three dioxides. Here k is in the reciprocal axes of the conventional cell.", "With spin–orbit coupling it has no gap, as the valence and conduction bands, of both spins together, overlap by at least 0.02 eV."]}, "run_times": {"relaxation_and_ground_state": ["r²SCAN single point, 22 runs: from 18 s (12 atoms, 5×5×5 k-mesh, light settings) to 2.3 min (24 atoms, 48 k-points, spin-polarised, light settings) on 4 vCPUs (Intel Xeon), summing to 22 min.", "r²SCAN single point, 9 runs (spin-polarised): from 28 s (12 atoms, 500 k-points) to 4.0 min (24 atoms, 64 k-points, light settings) on 16 vCPUs, summing to 12 min.", "r²SCAN relaxation, 6 runs (spin-polarised): from 1.8 min (12 atoms, 6×6×6 k-mesh, 11 steps) to 70 min (24 atoms, 120 k-points, 30 steps) on 16 vCPUs, summing to 2.3 h.", "r²SCAN relaxation (24 atoms, 128 k-points, spin-polarised, 15 steps): 66 min on 32 vCPUs (Intel Xeon).", "r²SCAN relaxation, with its SCF unconverged (24 atoms, 128 k-points, spin-polarised): 8.0 min on 16 vCPUs (Intel Xeon).", "r²SCAN single point with band energies, 3 runs (12 atoms, spin-polarised): from 18 s (192 k-points, bands at 16 k-points) to 66 s (500 k-points, bands at 23 k-points) on 16 vCPUs, summing to 2.3 min.", "r²SCAN+SOC single point with band energies (12 atoms, 192 k-points, bands at 16 k-points): 2.2 min on 16 vCPUs (Intel Xeon).", "Together these used 80 vCPU-hours."]}}